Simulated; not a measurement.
{"formula": "Sc4SnN2S", "space_group": "P-6m2", "property": "band gap", "method": {"name": "HSE06, without phonons or spin–orbit coupling, but for the values that name the coupling", "program": "dft", "known_error": "In our tests HSE06 closed several narrow gaps, of up to 0.3 eV, and an optical one of 0.75 eV. A zero can also be false where the real crystal has a lower symmetry."}, "notes": ["The calculation keeps the crystal's symmetry, so it could miss a gap that needs orbitals or charges to order, or atoms to pair."], "values": {"band_gap_eV": 0.0, "band_gap_with_spin_orbit_eV": 0.0}, "structure": {"cell": {"a": 3.328, "c": 13.057}, "sites": [["Sc", "2g", 0, 0, 0.3653], ["Sc", "2h", "1/3", "2/3", 0.1837], ["Sn", "1a", 0, 0, 0], ["N", "2i", "2/3", "1/3", 0.2743], ["S", "1d", "1/3", "2/3", 0.5]], "relaxed_in": "r²SCAN", "starting_structure": "a calculated one from the Open Quantum Materials Database"}, "ground_state": {"method": "r²SCAN", "program": "dft", "energy_above_hull_meV_per_atom": 45, "band_gap_eV": 0.0, "band_gap_with_spin_orbit_eV": 0.0, "magnetic_order": "none"}, "notes_on_the_results": {"notes": ["When HSE06 is made self-consistent with spin–orbit coupling, there is still no gap."]}, "run_times": {"this_property": ["HSE06 single point with band energies (8 atoms, 128 k-points, bands at 2 k-points): 22 s on 16 vCPUs (AMD EPYC).", "r²SCAN+SOC single point with band energies (8 atoms, 300 k-points, with a search for the band edges over many further k-points): 9 s on 16 vCPUs (AMD EPYC).", "HSE06+SOC single point (8 atoms, 128 k-points): 61 s on 16 vCPUs (AMD EPYC).", "Together these used 25 vCPU-minutes."]}}